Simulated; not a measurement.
{"series": "Ir(CH2CHCHCH2)(Cp)* (Cp is cyclopentadienyl, C5H5), on the clean faces of conductors", "what_changes": "the face", "about": "These values are gathered from the members' own records, and the series may have further members that aren't given here. A pair of members is compared in the methods that have both. The methods disagree on it if two put it in opposite orders, each by more than any stated margin, and it's otherwise too close to tell if one is within that margin. Signs are counted likewise. A percentage is null where the mean size is within the margin. Agreement between methods doesn't show that they're right.", "quantities": [{"quantity": "the energy of Ir(CH2CHCHCH2)Cp(g) → Ir(CH2CHCHCH2)(Cp)*, in eV", "methods_and_checks": ["Plane-wave PAW DFT. rev-vdW-DF2 made the structures and vibrations, from starts that learned potentials proposed, and r²SCAN+rVV10, optB88-vdW and RPBE are single points on those structures. optB88-vdW is close kin to rev-vdW-DF2, so their agreement shows little, and RPBE has no dispersion, so it binds large fragments too weakly. A star marks what is adsorbed. Each fragment is alone in its cell on a clean face, where a film that grows is crowded and rough. Energies are electronic, with no zero-point energy unless they say so. Against 9 binding energies of H, O and small molecules on Ru, Rh and Ir, derived from measurements, the mean absolute error was 0.33 eV (29% of the mean size) in rev-vdW-DF2, 0.49 (43%) in r²SCAN+rVV10, 0.33 (29%) in optB88-vdW and 0.29 (25%) in RPBE. In rev-vdW-DF2, all of them were too strong. RPBE's error is mostly that of NH₃ and two alkanes, which it binds too weakly or not at all. In rev-vdW-DF2, 7 differences between them of over 0.2 eV (0.61 on average) were 25% off, and 100% had the right sign. So rev-vdW-DF2 missed our pass mark (0.2 eV and 25%, with differences under 50% off and 85% right in sign). Trends between faces are barely tested. No measured case had a halogen, a precursor or a large ligand, or was on Mo or a compound. In all 26 whole reactions that were checked against tabulated enthalpies (of metal halides, carbonyls and RuO₄), all four methods put the way from the gaseous precursor to the film too far uphill, by a mean 1.6 to 1.9 eV a molecule (47% to 57% of the mean size). Their spread doesn't show this error, and how it's shared among the steps is unknown."], "members": [{"member": "Ir(100)", "rev-vdW-DF2": -1.49, "r²SCAN+rVV10": -1.89, "optB88-vdW": -1.43, "RPBE": 0.16}, {"member": "Ir(111)", "rev-vdW-DF2": -1.01, "r²SCAN+rVV10": -1.34, "optB88-vdW": -1.06, "RPBE": 0.33}, {"member": "Ir(211)", "rev-vdW-DF2": -4.46, "r²SCAN+rVV10": -5.11, "optB88-vdW": -4.29, "RPBE": -1.84}], "agreement": {"margin": 0.05, "all methods but RPBE": {"on_each_member's_sign": {"agree": 3, "disagree": 0}, "on_each_pair's_order": {"agree": 3, "disagree": 0}}, "all methods": {"on_each_member's_sign": {"agree": 1, "disagree": 2}, "on_each_pair's_order": {"agree": 3, "disagree": 0}}, "r²SCAN+rVV10 against rev-vdW-DF2": {"on_each_member's_sign": {"agree": 3, "disagree": 0}, "on_each_pair's_order": {"agree": 3, "disagree": 0}, "mean_difference": -0.46, "mean_absolute_difference_as_percent_of_the_mean_size": 19.8, "mean_absolute_difference_in_changes_between_members_as_percent_of_their_mean_size": 9.3}, "optB88-vdW against rev-vdW-DF2": {"on_each_member's_sign": {"agree": 3, "disagree": 0}, "on_each_pair's_order": {"agree": 3, "disagree": 0}, "mean_difference": 0.06, "mean_absolute_difference_as_percent_of_the_mean_size": 4.0, "mean_absolute_difference_in_changes_between_members_as_percent_of_their_mean_size": 6.4}, "RPBE against rev-vdW-DF2": {"on_each_member's_sign": {"agree": 1, "disagree": 2}, "on_each_pair's_order": {"agree": 3, "disagree": 0}, "mean_difference": 1.87, "mean_absolute_difference_as_percent_of_the_mean_size": 80.6, "mean_absolute_difference_in_changes_between_members_as_percent_of_their_mean_size": 37.1}}}]}